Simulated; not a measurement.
{"title": "Zn(CH₃)₂(g) → ZnCH₃* + CH₃*, at a threefold atom at the trench's edge and the dimer atom that it bears (bare Ga and bare As) on GaAs(001)-β2(2×4)", "sort": "dissociative adsorption", "process": "epitaxy on GaAs from the vapour, or its doping, pretreatment or contamination", "equation": "Zn(CH₃)₂(g) → ZnCH₃* + CH₃*", "surface": "GaAs(001)-β2(2×4): two As dimers on top and one in a trench. It is clean. The site is a threefold atom at the trench's edge and the dimer atom that it bears (Ga and As), which are bare. In the equation, * marks a group on the surface.", "molecules": ["dimethylzinc"], "series": [{"series": "dissociative adsorption, as the reaction changes (crystal: GaAs; face: (001)-β2(2×4); cover of the other sites: none; at a threefold atom at the trench's edge and the dimer atom that it bears (bare Ga and bare As))", "what_changes": "the reaction", "here": "Zn(CH₃)₂(g) → ZnCH₃* + CH₃*"}, {"series": "dissociative adsorption, as the site changes (reaction: Zn(CH₃)₂(g) → ZnCH₃* + CH₃*; crystal: GaAs; face: (001)-β2(2×4); cover of the other sites: none)", "what_changes": "the site", "here": "at a threefold atom at the trench's edge and the dimer atom that it bears (bare Ga and bare As)"}, {"series": "dissociative adsorption, as the crystal changes (reaction: Zn(CH₃)₂(g) → ZnCH₃* + CH₃*; face: (001)-β2(2×4); cover of the other sites: none; site: a threefold atom at the trench's edge and the dimer atom that it bears)", "what_changes": "the crystal", "here": "GaAs, at a threefold atom at the trench's edge and the dimer atom that it bears (bare Ga and bare As)"}], "method": {"slab": "The slab has 7 atomic layers, and was built at the bulk's r²SCAN+rVV10 lattice constants. Its lowest two layers are held, as is the underside's ending of H on three dangling bonds in four. The top's reconstruction and cover were chosen, and weren't tested against others. For this record DFT relaxed all but the 56 held atoms of the slab's 124 (Ga₄₄As₅₆H₂₄), in a periodic cell of 15.97 by 15.97 Å at 90° (2.55 nm²) that is 27.5 Å high.", "dft": "Plane-wave PAW DFT in our DFT code, with a cutoff of 510 eV (around which the plane waves fade out), the single k-point (0.25, 0.25), Gaussian smearing of 0.02 eV and a dipole correction. Each gas is one molecule in a box, at the same cutoff. Structures were converged on r²SCAN+rVV10's own forces, to 0.03 eV/Å unless a doubt says otherwise, by our optimiser, in which a learned potential only chooses the next point. Each energy is then a single point with a search for lower electronic states, magnetic ones included. The values in HSE06-D3(BJ), rev-vdW-DF2, RPBE and ωB97M-V are such single points on r²SCAN+rVV10's structures, and not those methods' own minima or saddles. RPBE has no dispersion term, so can put a state that dispersion binds, as it does a large adsorbed molecule, far too high.", "search": "Paths were searched with the potential PET-MAD (PET-MAD-S 1.6, learned from r²SCAN without spin), with D3(BJ) added. From 2 choices of reacting atoms it relaxed 105 poses with the bonds half made, tried to climb from 16 of them to saddles, and drove the bonds from 10 other starts, and found 6 paths, repeats included. The choices were of these sorts: ZnCH₃ goes to the Ga atom and CH₃ to the As atom; ZnCH₃ goes to the As atom and CH₃ to the Ga atom. One of the lowest paths was then tried in DFT. A lower path, or another reaction altogether, may exist. Any barrier between the gas and the path's start wasn't searched for in DFT.", "zero_point_terms": "They are harmonic, from the vibrations of 15 atoms at and around the reacting bonds, with all the others held. Each is for r²SCAN+rVV10's own states, and needn't suit a method whose value is between others.", "warnings": "The optimiser's points go through the program's interface for dynamics, which can warn of a trajectory's energy whenever the search jumps to an unrelated structure. A real change of electronic state at a given structure shows against its single point, and is then listed as a doubt."}, "known_errors": ["This sort of step missed our check against measurements. Against 3 measured activation energies of hydrides' and HCl's sticking on Si(001) and Ge(001), with zero-point terms added and the lowest of our mechanisms for each, r²SCAN+rVV10 was off by 0.33 eV on average (98% of their mean size), and too low in each. On the same structures the error was 0.26 eV (77%) in HSE06-D3(BJ), 0.21 eV (62%) in rev-vdW-DF2, 0.19 eV (57%) in RPBE. An apparent activation energy of sticking is only a rough measure of the saddle's energy from the gas.", "In 94 random steps of this kind, a second search with two to four times the tries found a path more than 0.1 eV lower, or one with no barrier, in 6, where barriers averaged 1.0 eV. Six slower ones hadn't ended, and neither search can find a mechanism that wasn't among its routes.", "On our structures, mostly of non-metals, VASP's single points repeated 133 of r²SCAN+rVV10's barriers to 0.008 eV on average (1% of their mean size), and 159 reaction energies to 0.012 eV (1%). A finer k-mesh moved such values by under 0.01 eV on average (under 1%), and by 0.17 eV at most.", "Energies are electronic ones, extrapolated to no smearing, with no zero-point, thermal or entropy terms and no spin–orbit coupling. They hold for this slab and coverage, and the slab's size wasn't varied for this case."], "reacting_bonds": {"site_and_mechanism": "ZnCH₃ goes to the As atom and CH₃ to the Ga atom", "bonds_to_form": ["Zn125–As4", "C126–Ga14"], "bonds_to_break": ["Zn125–C126"]}, "outcome": "No barrier was found along this path. DFT followed it downhill to the reacted state. It starts 0.18 eV below the reactants apart, with the gas's nearest atom 3.3 Å from one of the surface's. The gas can also stay whole, as the adsorbed complex, and the barrier from that is unknown.", "values": [{"quantity": "barrier from the path's start to its end", "definition": "No saddle was found, in r²SCAN+rVV10. The other methods didn't test that.", "eV": {"r²SCAN+rVV10": 0.0}}, {"quantity": "adsorption energy", "definition": "The energy of the adsorbed complex less that of the reactants apart. It's negative where the gas binds, before it reacts. Only places near the reacting sites were searched.", "eV": {"r²SCAN+rVV10": -0.49, "HSE06-D3(BJ)": -0.57, "rev-vdW-DF2": -0.36, "RPBE": 0.31, "ωB97M-V": -0.48}, "agreement": "The slab's 4 methods with dispersion agree on the sign, and span 0.21 eV, or 43% of r²SCAN+rVV10's value. RPBE, without dispersion, has the opposite sign to r²SCAN+rVV10.", "zero_point_term_to_add_eV": {"r²SCAN+rVV10": 0.02}}, {"quantity": "reaction energy", "definition": "The energy of the path's end less that of the reactants apart. It's negative where the step releases energy. The product is the minimum in which this path ends, and may not be the lowest.", "eV": {"r²SCAN+rVV10": -1.35, "HSE06-D3(BJ)": -1.54, "rev-vdW-DF2": -1.08, "RPBE": -0.6, "ωB97M-V": -1.42}, "agreement": "The slab's 4 methods with dispersion agree on the sign, and span 0.46 eV, or 34% of r²SCAN+rVV10's value. RPBE, without dispersion, has the same sign as r²SCAN+rVV10.", "zero_point_term_to_add_eV": {"r²SCAN+rVV10": 0.05}}], "states": {"about": "All of these are r²SCAN+rVV10's, unless a key names another method. An atom's number is its place in the cell, and a bonded neighbour is any atom within about 1.3 times the sum of the covalent radii, which at a saddle can be a mere contact. Energies count from the surface before the step, with any arriving gas far away. Bader's charges are left out where their basins were doubtful, and on a slab with covalent bonds between like atoms, where their signs can mislead. Löwdin's are on another scale, and are too positive by the electrons that their orbitals miss, as their mean shows. A slab's gap and edges are those of the whole thin slab at its k-points, surface states and underside included, so they aren't the material's own. Those points omit Γ, so they can overstate even the slab's gap, and serve only to compare states. Where a molecule has no bound empty level, its LUMO is a state of its box. The dipole is the whole cell's, and is positive where its positive end is on top.", "in_order": [{"state": "the surface before the step", "is": "a minimum", "bonded_neighbours_Å": {"As4": "Ga14 2.39, Ga13 2.52, As6 2.51", "Ga14": "As4 2.39, As31 2.41, As27 2.46"}, "loewdin_charges_e": {"As4": -0.03, "Ga14": 0.23, "mean of all atoms": 0.03}, "gap_eV": {"r²SCAN+rVV10": 1.57, "HSE06-D3(BJ)": 2.01}, "band_edges_from_the_vacuum_eV": {"r²SCAN+rVV10": {"highest_filled": -5.35, "lowest_empty": -3.77}, "HSE06-D3(BJ)": {"highest_filled": -5.56, "lowest_empty": -3.55}}, "dipole_e_Å": -0.84}, {"state": "the arriving gas", "is": "a molecule of ZnC₂H₆", "lengths_Å": {"Zn125–C126": 1.91}, "bonded_neighbours_Å": {"Zn125": "C130 1.91, C126 1.91", "C126": "H129 1.09, H127 1.09, H128 1.09, Zn125 1.91"}, "loewdin_charges_e": {"Zn125": 1.16, "C126": -1.02, "mean of all atoms": 0.04}, "homo_lumo_gap_eV": {"r²SCAN+rVV10": 5.88, "HSE06-D3(BJ)": 6.15}}, {"state": "the adsorbed complex", "is": "a minimum off the path, the lowest that was found with the gas whole, which may lie at another site", "energy_eV": -0.49, "lengths_Å": {"Zn125–C126": 1.93, "Zn125–As4": 3.08, "Zn125–As3": 3.1}, "bonded_neighbours_Å": {"As3": "Ga12 2.39, Ga13 2.53, As5 2.50", "As4": "Ga14 2.39, Ga13 2.53, As6 2.51", "Zn125": "C130 1.93, C126 1.93", "C126": "H129 1.09, H128 1.09, H127 1.10, Zn125 1.93"}, "loewdin_charges_e": {"As3": -0.08, "As4": -0.09, "Zn125": 1.2, "C126": -0.98, "mean of all atoms": 0.03}, "gap_eV": {"r²SCAN+rVV10": 1.58, "HSE06-D3(BJ)": 2.01}, "dipole_e_Å": -0.88}, {"state": "the path's start", "is": "no minimum, but the point from which DFT's free relaxation began, as the potential's search placed it", "energy_eV": -0.18, "lengths_Å": {"Zn125–As4": 4.28, "C126–Ga14": 4.31, "Zn125–C126": 1.92}}, {"state": "the path's end", "is": "a minimum", "energy_eV": -1.35, "lengths_Å": {"Zn125–As4": 2.33, "C126–Ga14": 1.96, "Zn125–C126": 4.73}, "bonded_neighbours_Å": {"As4": "Zn125 2.33, Ga13 2.49, Ga14 2.51, As6 2.50", "Ga14": "C126 1.96, As31 2.46, As27 2.51, As4 2.51", "Zn125": "C130 1.91, As4 2.33", "C126": "H127 1.09, H128 1.09, H129 1.09, Ga14 1.96"}, "loewdin_charges_e": {"As4": -0.31, "Ga14": 0.32, "Zn125": 1.12, "C126": -0.73, "mean of all atoms": 0.03}, "gap_eV": {"r²SCAN+rVV10": 1.56, "HSE06-D3(BJ)": 2.0}, "dipole_e_Å": -0.41}]}, "structures": {"about": "Positions in Å of the reacting groups and the atoms that hold them, with the vacuum along +z. The slab is periodic in its plane, so two bonded atoms may be printed a cell apart. The minima and saddles are r²SCAN+rVV10's.", "the path's start": "As4 8.03 6.71 15.62; As6 8.03 9.23 15.63; Ga13 6.08 6.19 14.11; Ga14 9.48 6.13 13.81; As27 10.09 3.98 12.78; As31 10.15 7.99 12.43; Zn125 10.89 5.05 18.33; C126 12.12 6.01 17.22; H127 12.50 6.90 17.74; H128 12.98 5.39 16.96; H129 11.66 6.35 16.28; C130 9.74 4.07 19.51; H131 8.72 4.04 19.13; H132 10.09 3.04 19.63; H133 9.72 4.53 20.50", "the path's end": "As4 8.04 6.79 15.27; As6 8.02 9.27 15.59; Ga13 5.99 6.18 14.01; Ga14 10.17 6.12 14.12; As27 10.07 4.00 12.77; As31 10.14 7.93 12.46; Zn125 7.56 6.30 17.51; C126 11.74 6.11 15.30; H127 11.83 7.08 15.80; H128 11.64 5.33 16.05; H129 12.64 5.93 14.72; C130 7.10 5.94 19.33; H131 6.10 5.53 19.39; H132 7.80 5.23 19.76; H133 7.14 6.86 19.91"}, "run_times": ["relaxations with the learned potential PET-MAD and D3(BJ) (124 atoms): 31 s on 8 vCPUs (AMD EPYC).", "search for the step's paths with the learned potential PET-MAD and D3(BJ) (133 atoms): 2,172 s on 16 vCPUs (Intel Xeon).", "r²SCAN+rVV10 relaxation in our DFT code, with the learned potential PET-MAD choosing the steps, 4 runs (124 to 133 atoms): 123 to 793 s each on 16 vCPUs (AMD EPYC, Intel Xeon).", "r²SCAN+rVV10 single point in our DFT code, with a search for lower electronic states, 6 runs (124 to 133 atoms): 259 to 2,576 s each on 16 vCPUs (AMD EPYC, Intel Xeon, Intel Xeon 6975P-C).", "r²SCAN+rVV10 relaxation of a molecule in our DFT code, with the learned potential PET-MAD choosing the steps (9 atoms): 16 s on 8 vCPUs (AMD EPYC).", "r²SCAN+rVV10 single point of a molecule in our DFT code, with a search for lower electronic states (9 atoms): 17 s on 8 vCPUs (AMD EPYC).", "r²SCAN+rVV10 search for saddles and their ends in our DFT code, with the learned potential PET-MAD choosing the steps (133 atoms): 2,355 s on 16 vCPUs (AMD EPYC).", "rev-vdW-DF2 single point of a molecule in our DFT code, with a search for lower electronic states (9 atoms): 94 s on 8 vCPUs (Intel Xeon).", "RPBE single point of a molecule in our DFT code, with a search for lower electronic states (9 atoms): 56 s on 8 vCPUs (Intel Xeon).", "HSE06-D3(BJ) single point of a molecule in our DFT code, with a search for lower electronic states (9 atoms): 121 s on 8 vCPUs (Intel Xeon).", "ωB97M-V single point of a molecule in our DFT code, with a search for lower electronic states (9 atoms): 247 s on 8 vCPUs (Intel Xeon).", "rev-vdW-DF2 single point in our DFT code, with a search for lower electronic states (124 atoms): 261 s on 16 vCPUs (AMD EPYC).", "RPBE single point in our DFT code, with a search for lower electronic states (124 atoms): 142 s on 16 vCPUs (AMD EPYC).", "a run of our DFT code that needed more memory, 4 runs (124 to 133 atoms): 432 to 1,706 s each on 16 vCPUs (AMD EPYC, Intel Xeon, Intel Xeon 6975P-C).", "HSE06-D3(BJ) single point in our DFT code, with a search for lower electronic states (124 atoms): 2,508 s on 32 vCPUs (Intel Xeon).", "ωB97M-V single point in our DFT code, with a search for lower electronic states (124 atoms): 3,256 s on 32 vCPUs (AMD EPYC).", "rev-vdW-DF2 single points on 2 structures in our DFT code, with a search for lower electronic states (133 atoms): 377 s on 16 vCPUs (AMD EPYC).", "RPBE single points on 2 structures in our DFT code, with a search for lower electronic states (133 atoms): 325 s on 16 vCPUs (AMD EPYC).", "HSE06-D3(BJ) single points on 2 structures in our DFT code, with a search for lower electronic states (133 atoms): 3,772 s on 32 vCPUs (Intel Xeon).", "ωB97M-V single points on 2 structures in our DFT code, with a search for lower electronic states (133 atoms): 10,554 s on 32 vCPUs (AMD EPYC 9755).", "r²SCAN+rVV10 force constants by finite differences in our DFT code, 3 runs (124 to 133 atoms): 2,214 to 14,802 s each on 16 vCPUs (Intel Xeon, Intel Xeon 6975P-C).", "r²SCAN+rVV10 force constants by finite differences in our DFT code (9 atoms): 778 s on 8 vCPUs (Intel Xeon)."]}